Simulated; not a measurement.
{"formula": "Cs2SrPa2O7", "space_group": "I4/mmm", "property": "refractive index and optical absorption", "method": {"name": "r²SCAN by independent particles, moved to HSE06's gap, without excitons, local fields, phonons or spin–orbit coupling", "program": "dft", "known_error": "In our tests on 54 crystals with direct gaps over 1.2 eV, it missed the refractive index measured below the gap by 3% on average, while Abbe numbers were about a quarter too high, and absorption near the edge was often only half the measured."}, "notes": ["If p, d or f levels of Pa form a band edge, spin–orbit coupling mixes them, which can brighten a weak or forbidden transition, though not one that parity forbids, and can shrink the spread between polarisations. r²SCAN misplaces the f levels of Pa, so the transitions from or to them are unreliable.", "The onsets share the error of HSE06's gap. In our three tests on gaps that end in an empty f level, HSE06 without spin–orbit coupling lay 0 to 1.1 eV above the measured optical gap.", "Coordinates of k are in the reciprocal axes of the conventional cell.", "The remaining notes are on the crystal's structure and ground state.", "Few compounds of Pa have been made, so a missing competing phase is likelier than usual.", "Where empty 5f levels set the gap, that in r²SCAN can be far narrower than a hybrid functional's, and we haven't tested it against measurement.", "With spin–orbit coupling a gap in r²SCAN is usually too narrow, so it needn't be nearer the real one than the gap without."], "caution": "Some of these results are doubtful; see the notes after them.", "structure": {"cell": {"a": 4.405, "c": 23.839}, "sites": [["Cs", "4e", 0, 0, 0.194], ["Sr", "2a", 0, 0, 0], ["Pa", "4e", 0, 0, 0.4091], ["O", "2b", 0, 0, 0.5], ["O", "4e", 0, 0, 0.324], ["O", "8g", 0, 0.5, 0.0782]], "relaxed_in": "r²SCAN", "starting_structure": "a calculated one from the Alexandria database"}, "values": {"refractive_index_at_long_wavelengths": 1.87, "electronic_permittivity": 3.51, "refractive_index_at_589_nm": 1.91, "refractive_index_at_589_nm_by_polarisation": {"across c": 1.88, "along c": 1.95}, "birefringence_at_long_wavelengths": 0.058, "birefringence_at_589_nm": 0.06, "abbe_number": 41, "onset_of_direct_absorption_at_1_per_μm_eV": 5.45, "onset_above_band_gap_eV": 0.39, "onset_of_direct_absorption_at_10_per_μm_eV": 5.97, "direct_absorption_at_589_nm_per_μm": 0, "efficiency_of_an_ideal_solar_cell_0.5_μm_thick_by_direct_absorption_percent": 0.0}, "ground_state": {"method": "r²SCAN", "program": "dft", "energy_above_hull_meV_per_atom": 0, "magnetic_order": "none"}, "notes_on_the_results": {"notes": ["Every transition is moved up by 1.54 eV, which makes the least direct gap 5.06 eV, as in HSE06. That is also its band gap.", "The transition across r²SCAN's least direct gap, at the zone-boundary point k = (0, 0, 1), is forbidden or nearly so: its Kane energy 2|p|²/m is under 0.01 eV. The first transition at that point whose mean Kane energy is 1 eV or more lies 2.37 eV higher.", "Direct absorption that is under 1 per μm, but can still matter in a thick piece, begins at the least direct gap of 5.06 eV.", "Some polarisation reaches 1 per μm at 5.42 eV, and at 5.50 eV all of them do, a spread of 0.08 eV. By axis, it is first reached at 5.50 eV across c and 5.42 eV along c.", "Up to 12 eV, the mean ε₂, smoothed by 0.1 eV, has peaks of 4.4 at 8.7 eV, 4.4 at 9.3 eV and 4.8 at 9.7 eV.", "Spin–orbit coupling, which is left out, narrows the least direct gap by 0.44 eV, and may move the onsets by as much."]}, "run_times": {"this_property": ["HSE06 single point with band energies (12 atoms, 25 k-points, bands at 5 k-points): 91 s on 16 vCPUs (Intel Xeon).", "r²SCAN single point with independent-particle optics (12 atoms, 100 k-points, 50-point k-mesh for the optics, 123 bands, k·p interpolation between the k-points): 64 s on 4 vCPUs (Intel Xeon).", "r²SCAN single point with independent-particle optics (12 atoms, 100 k-points, 1 k-point for the optics, 54 empty bands): 21 s on 4 vCPUs (Intel Xeon).", "Together these used 30 vCPU-minutes."]}}